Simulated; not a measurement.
{"film": "amorphous Si₄O₅N₂", "guest": "Os", "charge": "0", "method": "Plane-wave PAW DFT in our DFT code, at Γ, in fixed periodic cells with one added atom of the guest. Many starts were proposed by a learned potential, and r²SCAN found every structure here, with a cutoff of 330 eV, coarse grids and a held total spin. Energies are single points at those structures, with a free spin and the program's search for lower electronic states, in r²SCAN, r²SCAN+rVV10 and PBEsol at 570 eV, and in HSE06 and DD-PBE0 at 510 eV. (The cutoffs are smooth, and the program's warnings quote their upper ends, 10% higher.) Another method may prefer another site, spin or path than r²SCAN's. DD-PBE0 is PBE0 with 1/ε∞ of exact exchange, here 0.39. A full shell with a wide gap was tested for a magnetic state only in r²SCAN. There is no spin–orbit coupling, and no thermal or zero-point term. A cell's highest filled and lowest empty Kohn–Sham levels are given where they lie at the guest, shifted for its images, which can put them outside the gap.", "cells": "The film is modelled by 6 periodic cells, with no surface, which were chosen from 32 for a low energy, a wide gap and few dangling bonds. First learned NEP potentials quenched them from the melt at a median rate of about 4 K/ps and a chosen density, with springs against gas molecules, and the learned PET-MAD-S 1.6 annealed those. r²SCAN, in an earlier build of our DFT code, then aged each by keeping whichever of over 100 local disturbances lowered it, and r²SCAN+rVV10 relaxed it to zero stress. This record uses 2 of them.", "check_against_measurements": "This film and charge haven't been checked. In the method's main check, which it missed, singly charged ions' barriers in SiO₂ and As₂Se₃ were about a quarter too low. Six looser comparisons were from 56% too low to 31% too high, and four disputed or doubtful measurements were missed by factors of 2 to 9.", "known_errors": "Cells' barriers scatter by a median 21% of their mean. A missed chain leaves a barrier too high, and a missed site too low. Searched twice as hard from another seed, 11 barriers under 2.8 eV moved by a mean of 7% (37% at worst). Higher ones are usually too high: 11 moved by a mean of 12% (39% at worst), mostly downwards. The RPA, at r²SCAN's structures, differed from 113 full shells' barriers by a mean of 4%, and VASP's r²SCAN from 14 barriers by 1%. In cells four times as large, 9 barriers at charge +1 moved by a mean of 1.4%, and 3 other saddles weren't found again. Real films have rarer and deeper traps, and other defects, than a few small cells do.", "film_alone": {"atoms_in_a_cell": {"N": 20, "O": 50, "Si": 40}, "density_g_per_cm3": 2.5, "r²SCAN_permittivity_at_Γ_as_a_median_of_three_cells": {"static": 4.71, "optical": 2.55}, "gap_at_Γ_eV": {"r²SCAN": 4.7, "r²SCAN+rVV10": 4.6, "PBEsol": 4.09, "HSE06": 5.65, "DD-PBE0": 7.7}}, "definitions": "A cell's barrier is the highest top on the lowest chain of hops found that takes the guest from its lowest site to a site at least 10 Å away, and counts from the lowest site. The search, in r²SCAN, pulled the guest from the low sites in many directions, ran elastic bands between some of them, converged the saddles that mattered, and relaxed to both sides of each. The other methods were run only at the first site and r²SCAN's one or two highest tops, so they can miss their own highest. It's that atom's own barrier, with no field and no other defect. The charge is the whole cell's, and the barrier has no correction for its images. The film's strain energy is that of its atoms as they stand, with the guest taken away, over the untouched film. Its lasting change compares the last site with the first, each emptied and relaxed. Two of the film's atoms count as bonded up to 0.33 Å over their covalent radii's sum, unless both are Si, Ge, B or P and they share two or more N, O or C neighbours. A bond is listed as broken or made only if their distance also changes by over 0.5 Å, and a metal's contacts with metals, Si or Ge aren't listed.", "this_charge's_mean_energy_over_the_stablest_at_mid-gap_eV": {"r²SCAN": 0.0, "HSE06": 0.0}, "mean_barrier_eV": {"r²SCAN": 3.99, "r²SCAN+rVV10": 3.94, "PBEsol": 3.84, "HSE06": 3.99, "DD-PBE0": 4.07}, "methods_spread_percent_of_r²SCAN's": 6, "methods_agree_on_the_cells'_order": true, "rates": {"about": "log₁₀ of the rate a second of such a move, from each method's mean barrier, with an assumed prefactor of 10¹³ a second, no field, and the film and the charge unchanged. An error of 0.2 eV is 1.5 powers of ten at 400 °C.", "100 °C": {"r²SCAN": -40.9, "r²SCAN+rVV10": -40.2, "PBEsol": -38.9, "HSE06": -40.9, "DD-PBE0": -42.0, "r²SCAN's_slowest_and_fastest_cells": [-52.1, -29.7]}, "400 °C": {"r²SCAN": -16.9, "r²SCAN+rVV10": -16.5, "PBEsol": -15.7, "HSE06": -16.9, "DD-PBE0": -17.5, "r²SCAN's_slowest_and_fastest_cells": [-23.1, -10.7]}}, "by_cell": {"cell 1": {"search": "7 paths that a learned potential proposed, 599 pulls (126 of them drawing together atoms of the film that had lost a bond) and 20 bands met 183 sites and 57 converged saddles, in 20,564 force calls, of which the last 7,283 gained little or nothing.", "barrier_eV": {"r²SCAN": 3.16, "r²SCAN+rVV10": 3.13, "PBEsol": 3.23, "HSE06": 3.21, "DD-PBE0": 3.22}, "r²SCAN": {"lowest_site": {"film's_bonds_changed": {"broken": {"Si–N": 1}}, "neighbours_Å": "N 1.97, Si 2.25, N 2.27", "guest's_Bader_charge_e": -0.13, "cell's_moment_μB": 2.0, "guest's_Hirshfeld_moment_μB": 1.66, "highest_filled_level": {"over_the_film's_valence_edge_eV": 2.4, "share_on_the_guest": 0.79}, "lowest_empty_level": {"over_the_film's_valence_edge_eV": 3.44, "share_on_the_guest": 0.7}, "film's_strain_energy_eV": 3.41, "atoms_within_3.6_Å_of_the_guest_xyz": "N -0.65 0.39 1.81; Si -1.62 -1.54 0.29; N 0.31 -0.52 -2.19; O -2.95 -0.65 0.84; Si -2.38 0.30 2.04; N -1.80 -2.33 -1.23; Si -0.45 0.88 -3.04; Si -0.56 -2.10 -2.36; Si 1.82 -1.53 -2.36; N -0.92 2.36 -2.22; O 3.01 -1.03 -1.39; O -1.67 -2.78 1.38; Si -0.56 -0.02 3.48"}, "highest_top": {"distance_from_the_lowest_site_Å": 7.4, "film's_bonds_changed_since_then": {"made": {"Si–N": 1}}, "neighbours_Å": "O 2.21, N 2.28", "guest's_Bader_charge_e": 0.11, "cell's_moment_μB": 2.0, "guest's_Hirshfeld_moment_μB": 1.95, "highest_filled_level": {"over_the_film's_valence_edge_eV": 3.21, "share_on_the_guest": 0.83}, "lowest_empty_level": {"over_the_film's_valence_edge_eV": 4.42, "share_on_the_guest": 0.76}, "film's_strain_energy_eV": 0.93, "atoms_within_3.6_Å_of_the_guest_xyz": "O -1.78 -0.42 -1.25; N 1.85 0.49 1.24; O 0.71 2.66 0.30; Si -0.97 -0.97 -2.62; Si 1.13 2.10 1.75; O 2.59 1.01 -1.40; O 0.56 -1.54 -2.74; Si 3.21 0.87 0.08; N -0.18 1.95 2.82; Si 2.35 -0.78 2.41; Si -3.35 0.22 -1.27"}, "hops": [{"top_eV": 2.83, "neighbours_at_the_top_Å": "N 2.11, Si 2.45, N 2.49, Si 2.82", "next_site_eV": 1.32, "neighbours_there_Å": "N 1.94, N 2.25, Si 2.33, Si 2.37, O 2.47", "guest_moves_Å": 5.2, "film's_largest_move_Å": 1.5, "lesser_sites_passed": 4}, {"top_eV": 2.91, "neighbours_at_the_top_Å": "N 1.81, Si 2.30, Si 2.32, O 2.37", "next_site_eV": 1.18, "neighbours_there_Å": "N 1.78, O 2.20, Si 2.26, Si 2.32", "guest_moves_Å": 1.0, "film's_largest_move_Å": 1.9}, {"top_eV": 3.11, "neighbours_at_the_top_Å": "O 1.96, Si 2.17, N 2.43, N 2.54", "next_site_eV": 2.01, "neighbours_there_Å": "N 1.89, Si 2.25", "guest_moves_Å": 5.9, "film's_largest_move_Å": 1.5, "lesser_sites_passed": 8}, {"top_eV": 3.16, "neighbours_at_the_top_Å": "O 2.21, N 2.28", "next_site_eV": 1.9, "neighbours_there_Å": "O 2.01, O 2.05, Si 2.29", "guest_moves_Å": 2.5, "film's_largest_move_Å": 0.7, "lesser_sites_passed": 4}, {"top_eV": 3.11, "neighbours_at_the_top_Å": "O 2.03, Si 2.32, N 2.40", "next_site_eV": 0.39, "neighbours_there_Å": "N 1.99, N 2.00, Si 2.34, Si 2.37", "guest_moves_Å": 3.1, "film's_largest_move_Å": 1.3, "lesser_sites_passed": 2}, {"top_eV": 3.08, "neighbours_at_the_top_Å": "N 2.03, O 2.24, N 2.32, Si 2.40, Si 2.68", "next_site_eV": 1.48, "neighbours_there_Å": "O 1.90, O 1.97, Si 2.26, Si 2.28, O 2.42", "guest_moves_Å": 3.1, "film's_largest_move_Å": 1.3, "lesser_sites_passed": 2}], "film's_bonds_changed_at_the_end": {"broken": {"Si–O": 2}, "made": {"Si–N": 1}}, "lasting_change_in_the_film_eV": 0.0}}, "cell 2": {"search": "12 paths that a learned potential proposed, 1054 pulls (338 of them drawing together atoms of the film that had lost a bond) and 20 bands met 294 sites and 74 converged saddles, in 34,611 force calls, of which the last 14,252 gained little or nothing.", "barrier_eV": {"r²SCAN": 4.82, "r²SCAN+rVV10": 4.75, "PBEsol": 4.45, "HSE06": 4.76, "DD-PBE0": 4.93}, "r²SCAN": {"lowest_site": {"film's_bonds_changed": {"broken": {"Si–N": 3, "Si–O": 1}, "made": {"Si–N": 1, "Si–O": 1}}, "neighbours_Å": "N 1.93, N 2.05, Si 2.36, Si 2.38", "guest's_Bader_charge_e": -0.06, "cell's_moment_μB": 2.0, "guest's_Hirshfeld_moment_μB": 1.54, "highest_filled_level": {"over_the_film's_valence_edge_eV": 1.24, "share_on_the_guest": 0.47}, "lowest_empty_level": {"over_the_film's_valence_edge_eV": 2.53, "share_on_the_guest": 0.69}, "film's_strain_energy_eV": 4.32, "atoms_within_3.6_Å_of_the_guest_xyz": "N 1.43 -1.30 -0.15; N -1.58 1.31 -0.06; Si 1.50 1.36 1.21; Si -1.53 0.76 -1.65; O 0.34 1.46 2.37; Si 2.35 -1.58 -1.60; O 2.63 0.46 1.99; Si -2.82 1.77 0.98; O -2.77 -0.20 -2.09; Si 2.30 -2.58 0.65; O -1.12 1.51 -3.05"}, "highest_top": {"distance_from_the_lowest_site_Å": 7.7, "film's_bonds_changed_since_then": {"broken": {"Si–N": 1, "Si–O": 1}, "made": {"Si–N": 3, "Si–O": 1}}, "neighbours_Å": "O 2.04, O 2.33, N 2.47, Si 2.52", "guest's_Bader_charge_e": 0.14, "cell's_moment_μB": 2.0, "guest's_Hirshfeld_moment_μB": 1.81, "highest_filled_level": {"over_the_film's_valence_edge_eV": 1.79, "share_on_the_guest": 0.83}, "lowest_empty_level": {"over_the_film's_valence_edge_eV": 3.07, "share_on_the_guest": 0.78}, "film's_strain_energy_eV": 2.52, "atoms_within_3.6_Å_of_the_guest_xyz": "O -1.61 -0.72 -1.01; O 1.52 0.02 1.76; N 1.02 2.21 0.39; Si 0.67 1.47 1.93; Si -2.55 -0.03 0.25; O 1.88 -2.35 0.13; Si -1.45 -2.15 -1.83; O -0.76 1.51 2.72; O -0.24 -1.66 -2.79; Si 0.02 3.27 -0.55; O -0.82 -3.14 -0.70; O -2.87 -1.22 1.33; O -2.99 1.39 0.96; Si 0.60 -3.39 0.11; N -1.51 2.89 -1.20"}, "hops": [{"top_eV": 3.41, "top_is": "the highest point of a pull or a band, as no saddle converged", "neighbours_at_the_top_Å": "N 2.03, Si 2.16, N 2.31, N 2.57", "next_site_eV": 0.84, "neighbours_there_Å": "N 2.12, N 2.16, Si 2.27, N 2.35, Si 2.41", "guest_moves_Å": 2.3, "film's_largest_move_Å": 1.4, "lesser_sites_passed": 1}, {"top_eV": 2.94, "neighbours_at_the_top_Å": "N 2.11, N 2.15, Si 2.28, Si 2.41, N 2.42", "next_site_eV": 0.86, "neighbours_there_Å": "N 1.98, O 2.23, Si 2.23", "guest_moves_Å": 2.3, "film's_largest_move_Å": 1.8, "lesser_sites_passed": 3}, {"top_eV": 2.5, "neighbours_at_the_top_Å": "N 1.81, Si 2.37, O 2.39, Si 2.40", "next_site_eV": 0.8, "neighbours_there_Å": "N 1.99, Si 2.25, O 2.37", "guest_moves_Å": 0.9, "film's_largest_move_Å": 1.5}, {"top_eV": 4.82, "neighbours_at_the_top_Å": "O 2.04, O 2.33, N 2.47, Si 2.52", "next_site_eV": 2.69, "neighbours_there_Å": "N 1.95, O 2.12, Si 2.23, O 2.64", "guest_moves_Å": 5.2, "film's_largest_move_Å": 1.3, "lesser_sites_passed": 13}, {"top_eV": 3.82, "top_is": "the highest point of a pull or a band, as no saddle converged", "neighbours_at_the_top_Å": "N 1.93, O 2.00, O 2.29, Si 2.30", "next_site_eV": 2.45, "neighbours_there_Å": "O 1.88, N 1.97, Si 2.34, Si 2.47", "guest_moves_Å": 0.6, "film's_largest_move_Å": 0.7}, {"top_eV": 4.56, "neighbours_at_the_top_Å": "N 2.18, Si 2.42", "next_site_eV": 4.04, "neighbours_there_Å": "O 1.98, N 2.17, Si 2.33", "guest_moves_Å": 2.6, "film's_largest_move_Å": 0.7, "lesser_sites_passed": 1}], "film's_bonds_changed_at_the_end": {"broken": {"Si–N": 1, "Si–O": 2}, "made": {"Si–N": 3, "Si–O": 1}}, "lasting_change_in_the_film_eV": -0.2}}}, "run_times": ["further relaxations at one charge, in r²SCAN at the searches' cutoff, in our DFT code, 2 runs (111 atoms): 137 to 183 s each on one H100.", "a stretch of the search for hops, in r²SCAN at the searches' cutoff, in our DFT code, 6 runs (111 atoms): 789 to 4,252 s each on one H100.", "searches for saddles and their ends with a learned potential, and not DFT, 4 runs (111 atoms): 512 to 593 s each on one shared H100.", "saddles from proposed paths, in r²SCAN at the searches' cutoff, in our DFT code, 2 runs (111 atoms): 386 to 762 s each on one H100.", "single points in r²SCAN, with the search for lower states, in our DFT code, 7 runs (110 to 111 atoms): 66 to 904 s each on 8 vCPUs (AMD EPYC 9755).", "single points in r²SCAN, then r²SCAN+rVV10, then PBEsol, with the search for lower states, in our DFT code, 5 runs (111 atoms): 235 to 425 s each on 8 vCPUs (AMD EPYC 9755).", "single points in HSE06, then DD-PBE0, with the search for lower states, in our DFT code, 5 runs (111 atoms): 34 to 72 s each on one H100.", "relaxations of the film with the guest taken out, in r²SCAN at the searches' cutoff, in our DFT code, 2 runs (110 atoms): 296 to 303 s each on 4 vCPUs (AMD EPYC 9755).", "bands that could complete a lower chain, in r²SCAN at the searches' cutoff, in our DFT code (111 atoms): 78 s on one H100."]}